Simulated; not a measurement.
{"formula": "Y3PdIn3Si2", "space_group": "P-62m", "property": "relaxed structure and formation energy", "method": {"name": "r²SCAN", "program": "dft", "known_error": "On alloys and other crystals with few anions or none in our tests, it missed measured formation enthalpies by 0.05 eV per atom and volumes by 1.5% on average. Its competing phases and elements may have used any of our builds. Put on one zero, their energies agreed within 0.13 meV per atom in nine of ten, but about one magnetic run in fifty ended in another state."}, "notes": ["A learned potential took the relaxation's first steps, and DFT finished it. No distortion of lower symmetry was looked for, except any that an order of spins or orbitals brings, so the crystal may be unstable against one.", "The hull is built from a list of measured and predicted phases of these elements, in the same method. Most of those were relaxed by a learned potential and then loosely by DFT, which in a few left the potential's cell as it was.", "In our tests the cohesive energies of 22 transition metals missed by 0.4 eV per atom on average, and a compound carries its elements' errors in proportion.", "The states at the Fermi level are averaged over about 0.1 eV.", "Our list of phases has no other structure of this formula, so none was compared."], "values": {"formation_energy_eV_per_atom": -0.747, "energy_above_hull_meV_per_atom": 55, "cohesive_energy_eV_per_atom": 4.41, "band_gap_eV": 0.0, "states_at_fermi_level_per_eV_per_atom": 0.42, "unenhanced_sommerfeld_coefficient_mJ_per_K2_per_mol_of_atoms": 0.99, "density_g_per_cm3": 6.58, "volume_Å3_per_atom": 21.68, "magnetic_order": "none", "dimensions_of_bonding": 3, "is_polar": false, "nearest_neighbours_Å": {"In–Si": 2.77, "Pd–In": 2.8, "Y–Pd": 2.98}, "neighbours": {"Y": "1 Pd at 2.98 Å, 4 Si at 3.07 Å and 6 In (2 at 3.27 and 4 at 3.38 Å)", "Pd": "6 In at 2.80 Å and 3 Y at 2.98 Å", "In": "2 Si at 2.77 Å, 2 Pd at 2.80 Å, 2 In at 3.10 Å and 6 Y (2 at 3.27 and 4 at 3.38 Å)", "Si": "3 In at 2.77 Å and 6 Y at 3.07 Å"}, "shortest_distances_of_other_pairs_Å": {"Y–Y": 3.78}, "lowest_mixture_of_other_formulas": [{"formula": "Y3PdIn5", "space_group": "P-62m", "share_of_atoms": 0.429, "formation_energy_eV_per_atom": -0.725, "structure_is_by_analogy": true}, {"formula": "Y2PdSi3", "space_group": "P6/mmm", "share_of_atoms": 0.381, "formation_energy_eV_per_atom": -0.963, "structure_is_from": "the Materials Project"}, {"formula": "YIn3", "space_group": "Pm-3m", "share_of_atoms": 0.127, "formation_energy_eV_per_atom": -0.528, "structure_is_from": "the Materials Project"}, {"formula": "YSi", "space_group": "Cmcm", "share_of_atoms": 0.064, "formation_energy_eV_per_atom": -0.9, "structure_is_from": "the Materials Project"}], "energy_above_that_mixture_meV_per_atom": 55}, "structure": {"cell": {"a": 7.23, "c": 4.31}, "sites": [["Y", "3f", 0.4122, 0, 0], ["Pd", "1a", 0, 0, 0], ["In", "3g", 0.7524, 0, 0.5], ["Si", "2d", "1/3", "2/3", 0.5]], "relaxed_in": "r²SCAN", "before_relaxation": {"source": "a calculated one from the Alexandria database", "space_group": "P-62m", "cell": {"a": 7.281, "c": 4.311}, "sites": [["Y", "3f", 0.4128, 0, 0], ["Pd", "1a", 0, 0, 0], ["In", "3g", 0.7517, 0, 0.5], ["Si", "2d", "1/3", "2/3", 0.5]]}}, "notes_on_the_results": {"notes": ["The formation energy is relative to hcp Y (ferromagnetic in r²SCAN, unlike the real metal; the moments lower that metal by about 40 meV per Y atom), fcc Pd (ferromagnetic in r²SCAN, unlike the real metal; the moments lower that metal by about 10 meV per Pd atom), tetragonal In and diamond Si.", "No lower state came from starting with parallel spins."]}, "run_times": {"relaxation_and_ground_state": ["The learned potential PET-MAD, first guess at the structure, which DFT may not use (9 atoms): 14 s on 4 vCPUs (AMD EPYC).", "r²SCAN single point, 5 runs (9 atoms): from 11 s (200 k-points, light settings) to 22 s (588 k-points) on 4 vCPUs (AMD EPYC), summing to 84 s.", "r²SCAN relaxation (9 atoms, 225 k-points, 4 steps): 15 s on 4 vCPUs (AMD EPYC).", "r²SCAN relaxation (9 atoms, 588 k-points, 4 steps): 12 s on 16 vCPUs (AMD EPYC).", "r²SCAN single point with band energies (9 atoms, 324 k-points, bands at 116 k-points): 12 s on 16 vCPUs (AMD EPYC).", "Together these used 14 vCPU-minutes."]}}